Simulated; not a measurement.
{"formula": "CsSi3O6(OH)", "space_group": "P2_12_12_1", "property": "electric field gradients and quadrupole couplings", "method": {"name": "r²SCAN", "program": "dft", "known_error": "In our tests on 74 crystals, 83 quadrupole couplings of various elements lay typically 10% from the measured ones, and within 25% four times in five, though small ones can be far off."}, "notes": ["The gradients are for atoms at rest. Vzz is the tensor's principal value of largest size. A coupling is the size of eQVzz/h, for the isotope's tabulated quadrupole moment Q (Stone, IAEA, INDC(NDS)-0833, 2021). A site's number counts its element's sites in the structure's order.", "Our tests had no ²H. Where water or a CH₃, NH₃ or NH₄ group turns, a measured coupling is an average, and can be far smaller.", "The remaining notes are on the crystal's structure and ground state.", "The gap in r²SCAN is typically 20 to 30% too narrow, by our tests."], "caution": "Some of these results are doubtful; see the notes after them.", "values": {"sites": {"Cs": {"Vzz_1e21_V_per_m2": -9.13, "asymmetry": 0.35, "isotope": "133Cs", "quadrupole_coupling_size_MHz": 0.757, "highest_NQR_line_MHz": 0.16}, "H": {"Vzz_1e21_V_per_m2": 1.35, "asymmetry": 0.13, "isotope": "2H", "quadrupole_coupling_size_MHz": 0.093, "highest_NQR_line_MHz": 0.073}, "Si1": {"Vzz_1e21_V_per_m2": 0.34, "asymmetry": 0.99}, "Si2": {"Vzz_1e21_V_per_m2": -4.74, "asymmetry": 0.16}, "Si3": {"Vzz_1e21_V_per_m2": -2.42, "asymmetry": 0.36}, "O1": {"Vzz_1e21_V_per_m2": 8.39, "asymmetry": 0.53, "Vzz_axis": "at 25° to the line to its nearest atom, an H", "isotope": "17O", "quadrupole_coupling_size_MHz": 5.19, "highest_NQR_line_MHz": 1.49}, "O2": {"Vzz_1e21_V_per_m2": 8.5, "asymmetry": 0.12, "Vzz_axis": "at 17° to its shortest bond (to Si)", "isotope": "17O", "quadrupole_coupling_size_MHz": 5.26, "highest_NQR_line_MHz": 1.57}, "O3": {"Vzz_1e21_V_per_m2": 8.65, "asymmetry": 0.19, "Vzz_axis": "at 18° to its shortest bond (to Si)", "isotope": "17O", "quadrupole_coupling_size_MHz": 5.36, "highest_NQR_line_MHz": 1.6}, "O4": {"Vzz_1e21_V_per_m2": 4.77, "asymmetry": 0.3, "Vzz_axis": "at 41° to the line to its nearest atom, an H", "isotope": "17O", "quadrupole_coupling_size_MHz": 2.95, "highest_NQR_line_MHz": 0.871}, "O5": {"Vzz_1e21_V_per_m2": 8.81, "asymmetry": 0.19, "Vzz_axis": "at 17° to its shortest bond (to Si)", "isotope": "17O", "quadrupole_coupling_size_MHz": 5.45, "highest_NQR_line_MHz": 1.62}, "O6": {"Vzz_1e21_V_per_m2": 8.21, "asymmetry": 0.27, "Vzz_axis": "at 23° to its shortest bond (to Si)", "isotope": "17O", "quadrupole_coupling_size_MHz": 5.08, "highest_NQR_line_MHz": 1.5}, "O7": {"Vzz_1e21_V_per_m2": 8.27, "asymmetry": 0.2, "Vzz_axis": "at 20° to its shortest bond (to Si)", "isotope": "17O", "quadrupole_coupling_size_MHz": 5.12, "highest_NQR_line_MHz": 1.52}}}, "structure": {"cell": {"a": 4.92, "b": 10.367, "c": 14.135}, "sites": [["Cs", "4a", 0.0335, 0.0838, 0.2477], ["H", "4a", 0.0287, 0.6978, 0.7886], ["Si", "4a", 0.0197, 0.9165, 0.5089], ["Si", "4a", 0.0248, 0.6482, 0.6079], ["Si", "4a", 0.1099, 0.2045, 0.556], ["O", "4a", 0.0235, 0.2629, 0.6565], ["O", "4a", 0.0554, 0.8038, 0.5869], ["O", "4a", 0.0828, 0.7497, 0.0311], ["O", "4a", 0.101, 0.6156, 0.7129], ["O", "4a", 0.1065, 0.0476, 0.562], ["O", "4a", 0.2088, 0.5739, 0.5274], ["O", "4a", 0.2092, 0.8901, 0.4173]], "relaxed_in": "r²SCAN", "starting_structure": "a measured one from the Crystallography Open Database"}, "ground_state": {"method": "r²SCAN", "program": "dft", "energy_above_hull_meV_per_atom": 0, "magnetic_order": "none"}, "notes_on_the_results": {"notes": ["By Löwdin's projections, O2's p orbital along the axis of Vzz holds 1.59 electrons, and the two across it 1.80 each on average; O3's p orbital along the axis of Vzz holds 1.59 electrons, and the two across it 1.81 each on average; O5's p orbital along the axis of Vzz holds 1.59 electrons, and the two across it 1.81 each on average. These counts move charge from anions to cations, so they compare only between sites with like neighbours, and to about 0.03 electron. In our tests such counts followed large changes of a gradient, but not always those of about 10%.", "Where the asymmetry is near 1, Vzz's sign and axis say little."]}, "run_times": {"this_property": ["r²SCAN single point with electric field gradients (48 atoms, 60 k-points): 30 s on 16 vCPUs (AMD EPYC).", "r²SCAN single point (48 atoms, 60 k-points): 53 s on 16 vCPUs (AMD EPYC).", "Together these used 22 vCPU-minutes."]}}